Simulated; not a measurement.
{"formula": "Sr3Ga3Si2", "space_group": "Cmcm", "property": "electric field gradients and quadrupole couplings", "method": {"name": "r²SCAN", "program": "dft", "known_error": "In our tests on 74 crystals, 83 quadrupole couplings of various elements lay typically 10% from the measured ones, and within 25% four times in five, though small ones can be far off."}, "notes": ["The gradients are for atoms at rest. Vzz is the tensor's principal value of largest size. A coupling is the size of eQVzz/h, for the isotope's tabulated quadrupole moment Q (Stone, IAEA, INDC(NDS)-0833, 2021). A site's number counts its element's sites in the structure's order."], "caution": "Some of these results are doubtful; see the notes after them.", "structure": {"cell": {"a": 4.182, "b": 12.02, "c": 16.292}, "sites": [["Sr", "4c", 0, 0.0356, 0.25], ["Sr", "8f", 0, 0.3397, 0.0927], ["Ga", "4c", 0, 0.7576, 0.25], ["Ga", "8f", 0, 0.0664, 0.0552], ["Si", "8f", 0, 0.3662, 0.6186]], "relaxed_in": "r²SCAN", "starting_structure": "a calculated one from the Alexandria database"}, "values": {"sites": {"Sr1": {"Vzz_1e21_V_per_m2": -2.17, "asymmetry": 0.13, "isotope": "87Sr", "quadrupole_coupling_size_MHz": 16.0, "highest_NQR_line_MHz": 2.66}, "Sr2": {"Vzz_1e21_V_per_m2": 2.42, "asymmetry": 0.31, "isotope": "87Sr", "quadrupole_coupling_size_MHz": 17.8, "highest_NQR_line_MHz": 2.95}, "Ga1": {"Vzz_1e21_V_per_m2": -3.83, "asymmetry": 0.42, "Vzz_axis": "along b", "isotope": "69Ga", "quadrupole_coupling_size_MHz": 15.9, "highest_NQR_line_MHz": 8.16}, "Ga2": {"Vzz_1e21_V_per_m2": -3.06, "asymmetry": 0.57, "Vzz_axis": "towards a neighbouring Ga", "isotope": "69Ga", "quadrupole_coupling_size_MHz": 12.7, "highest_NQR_line_MHz": 6.67}, "Si": {"Vzz_1e21_V_per_m2": -2.62, "asymmetry": 0.26}}}, "ground_state": {"method": "r²SCAN", "program": "dft", "energy_above_hull_meV_per_atom": 54, "magnetic_order": "none"}, "notes_on_the_results": {"notes": ["By Löwdin's projections, Ga1's p orbital along the axis of Vzz holds 0.82 electrons, and the two across it 0.70 each on average; Ga2's p orbital along the axis of Vzz holds 0.77 electrons, and the two across it 0.77 each on average. These counts move charge from anions to cations, so they compare only between sites with like neighbours, and to about 0.03 electron. In our tests an imbalance of under 0.2 electron followed the gradient poorly.", "At Sr1, Sr2 and Si, a coarser mesh of k-points may change the gradient by up to a quarter, or by 0.04 × 10²¹ V/m² where it is small."]}, "run_times": {"this_property": ["r²SCAN single point with electric field gradients, 2 runs (16 atoms): 12 s (240 k-points) and 26 s (480 k-points) on 16 vCPUs (AMD EPYC).", "r²SCAN single point (16 atoms, 240 k-points): 27 s on 16 vCPUs (Intel Xeon).", "Together these used 17 vCPU-minutes."]}}